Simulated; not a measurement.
{"formula": "Ni9In2Sn", "space_group": "P4/mmm", "property": "Bader charges", "method": {"name": "r²SCAN, with Bader's analysis of the density", "program": "our DFT code", "known_error": "In our tests on over 100 crystals, our DFT code's and VASP's mean charges of an element differed by 0.01 e in the median, and by about 0.3 e at most, in perchlorates, where our DFT code's match a calculation with all the electrons."}, "notes": ["A Bader charge is not an oxidation state: in a salt it's usually smaller, and in an alloy it also counts how the atoms share the space.", "Our own script averages the atoms' charges, and gives any maximum of the density on a bond between two like atoms of a non-metal or metalloid to those atoms.", "Electrons between the atoms, as in an electride, count as an atom's unless the density has a maximum there.", "The values leave out spin–orbit coupling."], "caution": "The crystal's structure or ground state is in some doubt; see the notes after the results.", "values": {"mean_charges_e": {"Ni": -0.18, "In": 0.54, "Sn": 0.57}, "mean_basin_volumes_Å3": {"Ni": 12.1, "In": 14.1, "Sn": 14.8}}, "structure": {"cell": {"a": 3.696, "c": 11.085}, "sites": [["Ni", "1a", 0, 0, 0], ["Ni", "2e", 0, 0.5, 0.5], ["Ni", "2g", 0, 0, 0.3324], ["Ni", "4i", 0, 0.5, 0.1655], ["In", "2h", 0.5, 0.5, 0.3333], ["Sn", "1c", 0.5, 0.5, 0]], "relaxed_in": "r²SCAN", "starting_structure": "a calculated one from the Alexandria database"}, "ground_state": {"method": "r²SCAN", "program": "our DFT code", "energy_above_hull_meV_per_atom": 51, "magnetic_order": "ferromagnetic"}, "notes_on_the_results": {"notes": ["The remaining notes are on the crystal's structure and ground state.", "DFT often gives a metal weak moments that the real one lacks, so this one's may not be real."]}, "run_times": {"this_property": ["Our DFT code, r²SCAN single point with Bader charges (12 atoms, 588 k-points, spin-polarised): 47 s on 16 vCPUs (AMD EPYC)."]}}